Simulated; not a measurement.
{"formula": "Li2PaPuCl8", "space_group": "P-1", "property": "orbital make-up of the electronic states", "method": {"name": "r²SCAN+U (U = 1 eV on Pu), with Löwdin's projections of the states", "program": "dft", "known_error": "We haven't tested it with a U on an f shell, and without a U another choice of orbitals often changes a share by 10 to 60% of itself, and typically moves a centre by 0.1 eV, or by 0.3 for an early metal's d and 0.7 for a metal's p."}, "notes": ["The DFT code projects the states on free atoms' orbitals, made orthogonal by Löwdin's method, and our own script averages over energy, so counts and shares are approximate.", "A shell's centre is the mean energy of the middle 80% of its filled states, over all its element's atoms, and its marks are the means around their 10% and 90% points. Its count includes its share of the bonds, so a formally empty shell has one too.", "Energies are from the Fermi level, and states are counted down to −12 eV, or −17 for Pa 6d, Pu 6d and Cl 3p. A shell may have gaps between its marks, so its centre is a mean and needn't be a level. Weight in a distant band can pull a mark far out, and the centre too.", "The U lowers the filled states of the shell that it acts on and raises the empty ones, so these figures depend on its size.", "In reality the 5f states of Pa and Pu are much changed by spin–orbit coupling and by correlation, which are left out, so their figures are only a rough guide.", "Densities of states are of both spins, and are converged to about 5%, except beside narrow peaks and in dips. Those at the Fermi level are averaged over about 0.1 eV, so beside a steep edge they take in its tail.", "The rest of the states lies in shells that aren't named, such as most elements' outer s, or in no orbital, as between the atoms. Most metals' empty p shells aren't projected on, so their neighbours' counts and shares take in part of that weight.", "The d shells of Pa and Pu are wide enough to take in part of the neighbours' states, so their weight in the filled states and at the Fermi level can be too high.", "The remaining notes are on the crystal's structure and ground state.", "Few compounds of Pa have been made, so a missing competing phase is likelier than usual.", "A partly filled 5f shell has several states in r²SCAN, and a calculation can end in one that is up to 0.1 eV per atom above the lowest, with another gap and another ranking of the magnetic orders.", "The ground state's moments on protactinium and plutonium are the spins alone, without the orbital moments that spin–orbit coupling brings. The real moments on protactinium and plutonium, and their order, may be quite different, or they may vanish.", "r²SCAN+U can choose the wrong magnetic order, or give one to a crystal that really has none."], "caution": "The crystal's structure or ground state is in some doubt; see the notes after the results.", "values": {"filled_shells": {"Pa 6d": {"electrons_per_atom": 1.5, "centre_eV": -5.82, "lower_mark_eV": -6.5, "upper_mark_eV": -4.8}, "Pa 5f": {"electrons_per_atom": 1.9, "centre_eV": -1.63, "lower_mark_eV": -5.1, "upper_mark_eV": -0.1}, "Pu 6d": {"electrons_per_atom": 1.1, "centre_eV": null, "lower_mark_eV": null, "upper_mark_eV": -4.7}, "Pu 5f": {"electrons_per_atom": 5.7, "centre_eV": -1.03, "lower_mark_eV": -2.1, "upper_mark_eV": -0.4}, "Cl 3p": {"electrons_per_atom": 5.4, "centre_eV": -5.11, "lower_mark_eV": -6.2, "upper_mark_eV": -4.3}}, "states_at_the_fermi_level_per_eV_per_atom": 0.26, "mean_states_per_eV_per_atom_in_ranges_from_the_fermi_level": {"−1.5 to 0 eV": 0.36, "−0.3 to 0 eV": 0.28, "0 to 0.3 eV": 0.17, "0 to 1.5 eV": 0.66}, "shares_at_the_fermi_level_percent": {"Pu 5f": 49, "Pa 5f": 40, "Pu 6d": 3, "Pa 6d": 3, "Cl 3p": 2, "the rest": 2}, "states_at_the_fermi_level_per_eV_per_atom_of_its_element": {"Pa 6d": 0.096, "Pa 5f": 1.26, "Pu 6d": 0.1, "Pu 5f": 1.55, "Cl 3p": 0.009}}, "structure": {"cell": {"a": 6.533, "b": 6.686, "c": 8.468, "alpha": 106.87, "beta": 90.03, "gamma": 100.66}, "sites": [["Li", "2i", 0.4546, 0.6353, 0.6775], ["Pa", "1a", 0, 0, 0], ["Pu", "1b", 0, 0, 0.5], ["Cl", "2i", 0.1103, 0.7667, 0.1871], ["Cl", "2i", 0.1197, 0.7562, 0.7026], ["Cl", "2i", 0.3753, 0.2495, 0.0597], ["Cl", "2i", 0.3925, 0.2643, 0.5476]], "relaxed_in": "r²SCAN+U (U = 1 eV on Pu)", "starting_structure": "a calculated one from the Alexandria database"}, "ground_state": {"method": "r²SCAN+U", "program": "dft", "energy_above_hull_meV_per_atom": 48, "magnetic_order": "ferromagnetic", "kind_of_order_is_decided_in_this_method": false}, "notes_on_the_results": {"notes": ["Part of Pu 6d lies far down, among the s bands, which pull its lower mark down to −9.4 eV, and can pull its centre too, which comes out at −5.62 eV, so neither is given as a value.", "Within 1.5 eV of the Fermi level the density of states, per eV and atom and averaged over about 0.1 eV, is highest (2.31) at +1.25 eV. It stays above half of that from +1.12 to +1.38 eV. Unaveraged, it is under 0.002, as in a gap or a very light band, from about −0.57 to −0.18 eV.", "The remaining notes are on the crystal's structure and ground state.", "The magnetic order is undecided, since the lowest states are too close to rank with confidence.", "The electrons with a U may settle in several states, and this is the lowest that a search found in this cell.", "The ground state's Fermi level lies about 0.2 eV above a gap of about 0.4 eV, with 1 electron between them for every 12 atoms. r²SCAN puts the filled 5f levels of protactinium too high and the empty ones too low, which can close a gap, and then makes its magnetic order unreliable. Such salts are usually insulators, so the real crystal may well have a gap.", "Spin–orbit coupling takes the ground state's density of states at the Fermi level from 0.26 to 0.34 per eV per atom."]}, "run_times": {"this_property": ["r²SCAN+U single point with density of states (12 atoms, 180 k-points, 880-point k-mesh for the density of states, spin-polarised): 9.8 min on 16 vCPUs (Intel Xeon)."]}}